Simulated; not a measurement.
{"formula": "MgCoAl4", "space_group": "Pmma", "property": "orbital make-up of the electronic states", "method": {"name": "r²SCAN, with Löwdin's projections of the states", "program": "our DFT code", "known_error": "In our tests on 61 crystals, our DFT code and VASP agreed within 0.05 eV on a centre and 1 point on a share nine times in ten, but another choice of orbitals often changes a share by 10 to 60% of itself, and typically moves a centre by 0.1 eV, or by 0.3 for an early metal's d and 0.7 for a metal's p."}, "notes": ["Our DFT code projects the states on free atoms' orbitals, made orthogonal by Löwdin's method, and our own script averages over energy, so counts and shares are approximate.", "A shell's centre is the mean energy of the middle 80% of its filled states, over all its element's atoms, and its marks are the means around their 10% and 90% points. Its count includes its share of the bonds, so a formally empty shell has one too.", "Energies are from the Fermi level, and states are counted down to −12 eV, or −17 for Al 3p. A shell may have gaps between its marks, so its centre is a mean and needn't be a level. Weight in a distant band can pull a mark far out, and the centre too.", "Densities of states are of both spins, and are converged to about 5%, except beside narrow peaks and in dips. Those at the Fermi level are averaged over about 0.1 eV, so beside a steep edge they take in its tail.", "The rest of the states lies in shells that aren't named, such as most elements' outer s, or in no orbital, as between the atoms. Most metals' empty p shells aren't projected on, so their neighbours' counts and shares take in part of that weight.", "The remaining notes are on the crystal's structure and ground state.", "r²SCAN puts the magnetic metals Cr, Fe and Co too low in energy beside many of their compounds, so one that has been made can seem unstable, most of all where that element is among its competing phases."], "structure": {"cell": {"a": 7.798, "b": 3.808, "c": 6.478}, "sites": [["Mg", "2e", 0.25, 0, 0.4059], ["Co", "2e", 0.25, 0, 0.807], ["Al", "2a", 0, 0, 0], ["Al", "2f", 0.25, 0.5, 0.0545], ["Al", "4j", 0.0685, 0.5, 0.6935]], "relaxed_in": "r²SCAN", "starting_structure": "a calculated one from the Alexandria database"}, "values": {"filled_shells": {"Co 3d": {"electrons_per_atom": 8.2, "centre_eV": -1.88, "lower_mark_eV": -3.4, "upper_mark_eV": -0.8}, "Al 3p": {"electrons_per_atom": 2.4, "centre_eV": -3.7, "lower_mark_eV": -7.9, "upper_mark_eV": -0.8}}, "states_at_the_fermi_level_per_eV_per_atom": 0.24, "mean_states_per_eV_per_atom_in_ranges_from_the_fermi_level": {"−1.5 to 0 eV": 0.58, "−0.3 to 0 eV": 0.24, "0 to 0.3 eV": 0.26, "0 to 1.5 eV": 0.32}, "shares_at_the_fermi_level_percent": {"Al 3p": 49, "Co 3d": 29, "the rest": 22}, "states_at_the_fermi_level_per_eV_per_atom_of_its_element": {"Co 3d": 0.42, "Al 3p": 0.18}}, "ground_state": {"method": "r²SCAN", "program": "our DFT code", "energy_above_hull_meV_per_atom": 23, "magnetic_order": "none"}, "notes_on_the_results": {"notes": ["Within 1.5 eV of the Fermi level the density of states, per eV and atom and averaged over about 0.1 eV, is highest (0.85) at −1.35 eV. Within 1.5 eV of the Fermi level it is lowest (0.23) at −0.10 eV."]}, "run_times": {"this_property": ["Our DFT code, r²SCAN single point with density of states (12 atoms, 270 k-points, 1,530-point k-mesh for the density of states): 22 s on 16 vCPUs (AMD EPYC)."]}}